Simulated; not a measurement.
{"formula": "CeRu4P12", "space_group": "Im-3", "property": "a calculation that gave no result", "of": "a magnetic insulator's quasiparticle gap, and each spin's band edges", "method": {"name": "spin-polarised G₀W₀, starting from the crystal as relaxed in r²SCAN", "program": "VASP 6.6.1", "settings": {"start": "r²SCAN"}, "in_general": "One step of many-body perturbation theory corrects each spin's band edges, in the ground state's magnetic order. Multiplets and phonons are left out, as is spin–orbit coupling unless named. Against 15 magnets' measured, mostly optical gaps, G₀W₀ from r²SCAN missed by 0.35 eV on average. From HSE06 it was near for Mn²⁺, and otherwise 0.8–1.8 eV too wide. In one more, nearly gapless in r²SCAN, both were far too narrow. VASP calculates every self-energy. Our own scripts extrapolate its results in mesh and basis, carry the basis's effect from state to state by a fit, interpolate between k-points, and add spin–orbit shifts from r²SCAN+U, or else PBEsol+U."}, "notes": ["Its times may leave out other runs that it had begun."], "structure": {"cell": {"a": 8.065}, "sites": [["Ce", "2a", 0, 0, 0], ["Ru", "8c", 0.25, 0.25, 0.25], ["P", "24g", 0, 0.1436, 0.3567]], "relaxed_in": "r²SCAN", "starting_structure": "a calculated one from the Materials Project"}, "notes_on_the_results": {"notes": ["In so large a cell the basis's effect is found with parallel spins, and with those r²SCAN+U left no gap."]}, "run_times": {"this_calculation": ["VASP, G₀W₀@r²SCAN quasiparticle energies with their ground state, 2 runs (1 k-point, 100 eV screening cutoff, spin-polarised): 9.3 min (17 atoms, 672 bands) and 15 min (34 atoms, 1,328 bands) on 16 vCPUs (AMD EPYC).", "VASP, ground state for G₀W₀, unfinished (17 atoms, 1 k-point): 4.3 min on 32 vCPUs (Intel Xeon).", "VASP, ground state for G₀W₀, unfinished (17 atoms, 1 k-point): 5.7 min on 16 vCPUs (Intel Xeon).", "Together these used 10 vCPU-hours."]}}